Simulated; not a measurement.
{"formula": "ScZr5Al2", "space_group": "Pbam", "property": "plasma frequency and Fermi velocity", "method": {"name": "r²SCAN", "program": "The DFT code and BoltzTraP2 26.3.1", "known_error": "In our tests on 28 metals, its plasma frequencies missed the measured ones by 13% in the median and were mostly too high, most of all in the magnets Fe and FeSn, at 1.7 and 2.6 times the measured."}, "notes": ["BoltzTraP2 interpolated the bands from 1932 irreducible k-points. The sums over the Fermi surface are at 300 K, without spin–orbit coupling. The plasma frequency is Drude's, unscreened. All electrons are taken to have one mean free path λ, which isn't calculated. Correlations that make electrons heavier are left out."], "values": {"plasma_frequency_eV": 2.53, "rms_fermi_velocity_1e5_m_per_s": 2.42, "resistivity_times_mean_free_path_1e-16_ohm_m2": 20.2, "lowest_plasma_frequency_eV": 2.31, "highest_plasma_frequency_eV": 2.87, "resistivity_times_mean_free_path_along_best_axis_1e-16_ohm_m2": 16.7, "resistivity_times_mean_free_path_along_worst_axis_1e-16_ohm_m2": 23.0}, "structure": {"cell": {"a": 6.195, "b": 12.353, "c": 4.382}, "sites": [["Sc", "2a", 0, 0, 0], ["Zr", "2c", 0, 0.5, 0], ["Zr", "4g", 0.0036, 0.2501, 0], ["Zr", "4h", 0.2457, 0.6274, 0.5], ["Al", "4h", 0.2513, 0.3756, 0.5]], "relaxed_in": "r²SCAN", "starting_structure": "a calculated one from the Alexandria database"}, "ground_state": {"method": "r²SCAN", "program": "dft", "energy_above_hull_meV_per_atom": 12, "magnetic_order": "none"}, "notes_on_the_results": {"notes": ["The plasma frequency is 2.87 eV along c, 2.38 along b and 2.31 along a, with a root mean square of 2.53. On their own k-mesh, these sums have 0.88 states per eV and atom at the Fermi level.", "The resistivity times λ is 16.7 × 10⁻¹⁶ Ω m² along c, 22.2 along b and 23.0 along a, with a harmonic mean of 20.2."]}, "run_times": {"this_property": ["r²SCAN single point with band energies, 10 runs (16 atoms, 140 k-points): from 13 s (bands at 120 k-points) to 42 s (bands at 966 k-points) on 16 vCPUs (AMD EPYC), summing to 4.6 min.", "BoltzTraP2, band interpolation and Boltzmann transport, 5 runs (16 atoms, 12 bands): from 4 s (50 irreducible k-points) to 30 s (1,932 irreducible k-points) on 4 vCPUs (AMD EPYC), summing to 53 s.", "Together these used 77 vCPU-minutes."]}}